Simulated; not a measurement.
{"formula": "CaFeSi2O6", "space_group": "C2/c", "property": "a calculation that gave no result", "of": {"calculation": "a core-hole calculation", "settings": {"element": "Si", "functional": "hse06"}}, "method": {"name": "a core-hole calculation in HSE06, for the crystal as relaxed in r²SCAN+U (U = 2.5 eV on Fe)", "program": "dft"}, "notes": ["The remaining notes are on the crystal's structure and ground state.", "In our tests on oxides, the gap in r²SCAN with a U missed measured ones by 0.5 eV on average, and was about as often too wide as too narrow.", "r²SCAN+U can choose the wrong magnetic order, or give one to a crystal that really has none."], "structure": {"cell": {"a": 9.848, "b": 9.034, "c": 5.256, "beta": 104.67}, "sites": [["Ca", "4e", 0, 0.1999, 0.25], ["Fe", "4e", 0, 0.5912, 0.25], ["Si", "8f", 0.2117, 0.0926, 0.7658], ["O", "8f", 0.1199, 0.4085, 0.1546], ["O", "8f", 0.1359, 0.2461, 0.6751], ["O", "8f", 0.1499, 0.0197, 0.006]], "relaxed_in": "r²SCAN+U (U = 2.5 eV on Fe)", "starting_structure": "a measured one from the Crystallography Open Database"}, "ground_state": {"method": "r²SCAN+U", "program": "dft", "energy_above_hull_meV_per_atom": 0, "magnetic_order": "antiferromagnetic"}, "notes_on_the_results": {"notes": ["The electrons did not reach self-consistency."]}, "run_times": {"this_calculation": ["HSE06 single point (40 atoms, 10 k-points, spin-polarised): 9.5 min on 16 vCPUs (AMD EPYC).", "PBEsol+U DFPT permittivity and Born charges with their ground state (40 atoms, 24 k-points, 48-point k-mesh for the field's response in a reduced basis, spin-polarised): 7.0 min on 16 vCPUs (AMD EPYC).", "pydefect, image-charge correction: 2 s on 4 vCPUs (AMD EPYC).", "HSE06 ΔSCF core-level binding energy from a ground state and a core-hole run, with its SCF unconverged (80 atoms, 5 k-points, spin-polarised): 81 min on 16 vCPUs (AMD EPYC).", "Together these used 26 vCPU-hours."]}}